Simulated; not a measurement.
{"formula": "C12H10CdN2O4", "space_group": "I4_122", "property": "piezoelectric response", "method": {"name": "r²SCAN+rVV10, from the Berry phases and stresses of strained cells, the Born charges and the vibrations at Γ, at 0 K, with the response to a field in r²SCAN", "program": "dft", "known_error": "In our tests of r²SCAN on three crystals like wurtzite, d₃₃ was 2 to 20% from the measured one, and a soft crystal's coefficients, or those whose electrons' and atoms' parts largely cancel, can be much further off."}, "notes": ["The H nuclei's zero-point motion is left out, and can change the response greatly where a hydrogen bond is short or a group of atoms turns easily.", "The coefficients are the independent ones of one domain, in Voigt's notation, with x along a and y in the plane of a and b. e is for a held strain, and d for a free crystal. Both change sign in the inverted crystal.", "The remaining notes are on the crystal's structure and ground state.", "The gap in r²SCAN+rVV10 is typically 20 to 30% too narrow, by our tests."], "caution": "Some of these results are doubtful; see the notes after them.", "values": {"largest_longitudinal_e_C_per_m2": null, "largest_longitudinal_d_pC_per_N": null, "largest_shear_d_pC_per_N": null, "size_of_hydrostatic_d_pC_per_N": null, "largest_longitudinal_g_mV_m_per_N": null, "largest_thickness_coupling_k2_percent": null, "largest_shear_thickness_coupling_k2_percent": null, "largest_clamped_film_e31f_C_per_m2": null, "largest_harvesting_figure_GPa": null, "e_C_per_m2": null, "d_pC_per_N": null}, "structure": {"cell": {"a": 8.242, "c": 17.449}, "sites": [["N", "8d", 0.199, 0.199, 0], ["H", "8f", 0.0429, 0.25, 0.125], ["H", "16g", 0.0438, 0.133, 0.2964], ["H", "16g", 0.0927, 0.7521, 0.7049], ["Cd", "4a", 0, 0, 0], ["C", "8d", 0.437, 0.437, 0], ["C", "8f", 0.9086, 0.25, 0.125], ["C", "16g", 0.0277, 0.2203, 0.5246], ["C", "16g", 0.1511, 0.166, 0.725], ["O", "16g", 0.1415, 0.6612, 0.3367]], "relaxed_in": "r²SCAN+rVV10", "starting_structure": "a measured one from the Crystallography Open Database"}, "ground_state": {"method": "r²SCAN+rVV10", "program": "dft", "energy_above_hull_meV_per_atom": 193, "magnetic_order": "none"}, "notes_on_the_results": {"notes": ["The numbers that follow are only as calculated, and are too unsure to count as results. With the atoms free, the lowest eigenvalue of the elastic constants, which counts a shear's constant twice, is 0.1 GPa. That rests on the vibration at 36 cm⁻¹, a small error in which would change it greatly, so the calculation can't tell whether the crystal is mechanically stable. A small error in the forces would change the coefficients e by more than a quarter, mostly through the vibration at 36 cm⁻¹. That vibration's kinetic energy is 63% C and 16% H.", "Piezoelectric stress coefficient, with x along a and y in the plane of a and b: e₁₄ = 0.21 C/m². Strain coefficient, for a free crystal, as calculated but too unsure to count: d₁₄ = 3224 pC/N.", "Elastic constants, with the atoms free and no field: C₁₁ = 65.2, C₁₂ = 44.9, C₁₃ = 15.2, C₃₃ = 16.3, C₄₄ = 0.1 and C₆₆ = 35.5 GPa.", "Its symmetry allows a shear response alone, and no longitudinal one. Of e₁₄, −0.05 comes from the electrons with the atoms held, and +0.26 from the atoms' shifts, to which the vibration at 36 cm⁻¹ (63% C and 16% H, by kinetic energy) gives +0.15.", "A plate's most nearly longitudinal thickness vibration has a coupling k² of under 0.1%, however the plate is cut. A shear thickness vibration's k² is too unsure to count as a result, since a small error in the forces would change it by more than a quarter.", "A clamped film's transverse coefficient e₃₁,f is too unsure to count as a result, since a small error in the forces would change it by more than a quarter.", "The strain coefficients d are too unsure to count one by one, since together they would change by more than a quarter with C₁₁, C₂₂, … C₆₆ each 1 GPa stiffer and the vibrations stiffer by their likely error. Most of that change comes from the elastic constants. So stiffened, the largest shear coefficient would be 19.5 pC/N. The crystal isn't polar, so an equal pressure on all sides gives no polarisation.", "Those oversensitive figures came out as follows: the shear k² 8.1%, e₃₁,f 0.31 C/m², e₃₁,f²/ε 2.1 GPa and the largest shear coefficient 3223.8 pC/N.", "The lowest vibration at Γ, at 36 cm⁻¹, is too near zero to tell whether the crystal would distort."]}, "run_times": {"this_property": ["r²SCAN+rVV10 finite-difference Γ-point phonons with their ground state (58 atoms, 32 k-points): 16 min on 16 vCPUs (Intel Xeon).", "r²SCAN DFPT permittivity and Born charges with their ground state (58 atoms, 32 k-points, further k-points of its own for the field's response): 36 s on 16 vCPUs (Intel Xeon).", "r²SCAN+rVV10 single point with Berry-phase polarisation, 5 runs (58 atoms, 3×3×3 k-mesh): 11 to 34 s each on 16 vCPUs (Intel Xeon), summing to 96 s.", "Together these used 4.8 vCPU-hours."]}}